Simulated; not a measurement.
{"formula": "KNaAuBi", "space_group": "P2_1/m", "property": "band gap", "method": {"name": "HSE06, without phonons or spin–orbit coupling, but for the values that name the coupling", "program": "dft", "known_error": "In our tests on 56 compounds of Tl, Pb or Bi, HSE06 without spin–orbit coupling missed the measured gap by 0.5 eV on average, and was usually too wide."}, "notes": ["HSE06's band edges were sought on its k-mesh, at points where the ground state's bands lie at or near their edges, and where its own levels pointed to a narrower gap. So a place that symmetry doesn't fix is usually taken from those bands, and is only rough.", "The change that spin–orbit coupling makes to the gap is from HSE06 made self-consistent with it.", "In our tests on 16 gaps under 4 eV, HSE06 with the coupling was 0.2 eV narrower than measured on average, and it can be 1 eV narrower in an ionic crystal.", "Coordinates of k are in the reciprocal axes of the conventional cell.", "The remaining notes are on the crystal's structure and ground state.", "The ground state's two gaps alone don't show whether spin–orbit coupling has inverted the bands."], "structure": {"cell": {"a": 5.945, "b": 5.979, "c": 6.935, "beta": 104.91}, "sites": [["K", "2e", 0.4491, 0.25, 0.8446], ["Na", "2e", 0.8379, 0.25, 0.528], ["Au", "2a", 0, 0, 0], ["Bi", "2e", 0.2646, 0.25, 0.3118]], "relaxed_in": "r²SCAN+rVV10", "starting_structure": "a calculated one from the Open Quantum Materials Database"}, "values": {"band_gap_eV": 0.96, "gap_type": "indirect", "valence_top_at": "near k = (0.2, 0.33, 0.2)", "conduction_bottom_at": "Γ", "least_direct_gap_eV": 1.26, "least_direct_gap_at": "near k = (0.04, 0, 0.13)", "band_gap_with_spin_orbit_eV": 0.64, "least_direct_gap_with_spin_orbit_eV": 0.89}, "ground_state": {"method": "r²SCAN+rVV10", "program": "dft", "energy_above_hull_meV_per_atom": 0, "band_gap_eV": 0.75, "band_gap_with_spin_orbit_eV": 0.49, "magnetic_order": "none"}, "run_times": {"this_property": ["HSE06 single point with band energies, 3 runs (8 atoms): from 12 s (40 k-points, bands at 9 k-points) to 26 s (30 k-points, bands at 11 k-points) on 16 vCPUs, summing to 54 s.", "HSE06+SOC single point with band energies (8 atoms, 40 k-points, bands at 2 k-points): 3.5 min on 16 vCPUs (Intel Xeon).", "Together these used 71 vCPU-minutes."]}}